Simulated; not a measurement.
{"formula": "Rb3FeS3", "space_group": "Cmce", "property": "electric field gradients and quadrupole couplings", "method": {"name": "r²SCAN+rVV10", "program": "dft", "known_error": "In our tests on 74 crystals, none a known magnet or with a U, 83 quadrupole couplings lay typically 10% from the measured ones, but small ones can be far off, and in four salts with nearly degenerate d orbitals Fe's Mössbauer splittings were mostly 1.6 to 3 times too large."}, "notes": ["The gradients are for atoms at rest. Vzz is the tensor's principal value of largest size. A coupling is the size of eQVzz/h, for the isotope's tabulated quadrupole moment Q (Stone, IAEA, INDC(NDS)-0833, 2021). A site's number counts its element's sites in the structure's order.", "The gradients are those of the magnetic state, whose order, uneven filling of the orbitals or slight distortion can give a site a gradient or an asymmetry that the structure's symmetry forbids. Where it makes a site's atoms differ, the largest is given. An NQR line leaves out the hyperfine field of that order, which would split it.", "The remaining notes are on the crystal's structure and ground state.", "Without a U, the gap in r²SCAN+rVV10 of a compound with moments on an open d shell can be several times too narrow.", "r²SCAN+rVV10 can choose the wrong magnetic order, or give one to a crystal that really has none."], "caution": "Some of these results are doubtful; see the notes after them.", "values": {"sites": {"Rb1": {"Vzz_1e21_V_per_m2": 3.3, "asymmetry": 0.83, "Vzz_axis": "along b", "isotope": "87Rb", "quadrupole_coupling_size_MHz": 10.7, "highest_NQR_line_MHz": 5.91}, "Rb2": {"Vzz_1e21_V_per_m2": 2.87, "asymmetry": 0.9, "Vzz_axis": "at 67° to its shortest bond (to S)", "isotope": "87Rb", "quadrupole_coupling_size_MHz": 9.28, "highest_NQR_line_MHz": 5.23}, "Fe": {"Vzz_1e21_V_per_m2": 4.05, "asymmetry": 0.53}, "S1": {"Vzz_1e21_V_per_m2": -5.6, "asymmetry": 0.23, "isotope": "33S", "quadrupole_coupling_size_MHz": 9.4, "highest_NQR_line_MHz": 4.74}, "S2": {"Vzz_1e21_V_per_m2": 3.34, "asymmetry": 0.69, "isotope": "33S", "quadrupole_coupling_size_MHz": 5.6, "highest_NQR_line_MHz": 3.01}}}, "structure": {"cell": {"a": 18.753, "b": 6.902, "c": 12.905}, "sites": [["Rb", "8f", 0, 0.1318, 0.1835], ["Rb", "16g", 0.1774, 0.1479, 0.8745], ["Fe", "8d", 0.4215, 0, 0], ["S", "8f", 0, 0.2199, 0.4326], ["S", "16g", 0.1465, 0.142, 0.6217]], "relaxed_in": "r²SCAN+rVV10", "starting_structure": "a calculated one from the Materials Project"}, "ground_state": {"method": "r²SCAN+rVV10", "program": "dft", "energy_above_hull_meV_per_atom": 0, "magnetic_order": "antiferromagnetic"}, "notes_on_the_results": {"notes": ["Where the asymmetry is near 1, Vzz's sign and axis say little."]}, "run_times": {"this_property": ["r²SCAN+rVV10 single point with electric field gradients (56 atoms, 30 k-points, spin-polarised): 3.7 min on 16 vCPUs (AMD EPYC)."]}}